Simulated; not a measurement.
{"material": "Zr₃In on Cd₂SeTe(001)", "family": "metallic compounds on III–V and II–VI semiconductors", "design": {"semiconductor": "Cd2SeTe", "face": "(001)", "contact": "Zr3In"}, "name": "Zr₃In on Cd₂SeTe(001)", "semiconductor": "Cd2SeTe", "semiconductor_face": "(001)", "contact": "Zr3In", "contact_structure": "relaxed from COD 1539279", "contact_space_group": "Pm-3m", "spin": "none, so any magnetic order is left out", "terminating_element": null, "segregated_element": null, "method": "Periodic cells of alternating semiconductor and contact, each with two interfaces and its own orientation of the contact, which takes the strain. The learned potential PET-MAD chose each cell's endings and arrangement. Our DFT code then relaxed all but the semiconductor's middle in r²SCAN (PAW, 480 eV). A barrier joins r²SCAN's Fermi level to the bulk's HSE06 band edges through the electrostatic potential in that middle, with spin–orbit coupling in the valence edge. It and the interface energy are means of the cell's two interfaces. The interface energy is against the bulk semiconductor and the strained contact, whose strain energy is the learned potential's, at the chemical potentials given, which are in the middle of any range that is left free, and against the pure element for any added atoms. That with no reservoir has each cell at the potentials that favour it least, of those that the two crystals allow with the difference between the two mixed elements held as given. A relaxation has settled once its forces are under 0.12 eV/Å and the next step promises under 0.03 eV, or once they are under 0.35 eV/Å and two steps have gained under 0.03 eV.", "check_against_measurements": {"summary": "This method failed its comparison with measurements on such contacts. Against 47 published barriers of cleanly laid contacts on III–V crystals, nearly all pure metals and two on an antimony-covered face, it was 0.30 eV off (root mean square), and 0.19 eV too low on average. The difference between two contacts on one crystal was 0.22 eV off, which is worse than the 0.17 eV of predicting none, though the difference between two semiconductors under one metal did beat that. These compounds, the ordered alloys and interface energies are unchecked. So these values are this method's, and aren't known to be a real contact's.", "properties": {}}, "notes": ["every interface is clean and at 0 K; the search lets the outer 3 to 4 Å of each crystal mix, which for a reactive metal can take up most or all of the contact, as that may be only 11 Å thick", "the search is short and can miss the lowest arrangement, and the barriers have no image lowering or band bending", "the k-mesh is shifted to leave out the zone's centre, so states at a band's very edge aren't sampled; a negative barrier means that the Fermi level lies in the band, and its size is rough", "VASP supplied the band edges' small steps from the k-mesh to the true extrema, and the spin–orbit shift", "the two mixed elements' chemical potentials differ as the energies of formation of CdSe and CdTe do, or as nearly as the contact allows", "Cd₂SeTe is an ordered crystal, which stands for the alloy with equal parts", "a parent compound's calculated gap is 0.2 to 0.4 eV too narrow, so this crystal's is probably narrower than the real alloy's", "the comparison with measurements above has no II–VI crystal; in a separate one, electron barriers on ZnS, ZnTe and CdTe were nearly 0.4 eV too low"], "caution": "Some of these results are doubtful; see the notes after them.", "electron_barrier_eV": -0.34, "hole_barrier_eV": 1.44, "hse06_band_gap_eV": 1.1, "interface_energy_J_per_m2": -0.54, "interface_energy_with_no_reservoir_J_per_m2": 0.2, "values_are": "means over the cells", "cells_without_a_result": 0, "barrier_standard_error_eV": 0.14, "barrier_standard_error_is": "from the 0.14 eV by which such a contact's cells usually scatter", "chemical_potentials_against_the_elements_eV": {"Cd": -0.55, "Se": -0.95, "Te": -0.55, "Zr": -0.2, "In": -0.61}, "cells": [{"contact_face": "(100)", "contact_strains_percent": [0.8, 0.8], "area_angstrom2": 40.5, "formula": "Cd15In6Se12Te8Zr23", "electron_barrier_eV": -0.34, "hole_barrier_eV": 1.44, "interface_energy_J_per_m2": -0.54, "rough_electron_barriers_at_the_semiconductors_upper_and_lower_faces_from_the_field_in_its_middle_eV": [-0.4, -0.29], "k_mesh": [4, 4, 1], "largest_force_eV_per_angstrom": 0.086, "relaxation_settled": true, "thickest_mixed_layer_angstrom": 1.1, "contact_atoms": 29, "contact_atoms_over_3.6_angstrom_from_the_semiconductors": 19, "structure_from_the_learned_potential": {"lattice_angstrom": [[4.5, 4.501, 0.0], [-4.5, 4.501, 0.0], [-1.41, -0.026, 42.083]], "species": ["Zr", "Zr", "In", "In", "Zr", "Zr", "Zr", "Zr", "Se", "Se", "Cd", "Zr", "Te", "Te", "Cd", "Cd", "Se", "Se", "Cd", "Cd", "Te", "Te", "Cd", "Cd", "Se", "Se", "Cd", "Cd", "Te", "Te", "Cd", "Cd", "Se", "Se", "Cd", "Cd", "Te", "Te", "Cd", "Cd", "Se", "Se", "Se", "Se", "Zr", "Zr", "Zr", "Zr", "In", "In", "Zr", "Zr", "Zr", "Zr", "Zr", "Zr", "In", "In", "Zr", "Zr", "Zr", "Zr", "Zr", "Zr"], "cartesian_positions_angstrom": [[1.385, 6.754, -17.738], [1.443, 2.256, -17.723], [-0.833, 4.53, -17.712], [3.667, 4.48, -17.713], [-0.776, 2.255, -15.642], [-3.074, 4.48, -15.461], [1.431, 4.526, -15.446], [-0.829, 6.751, -15.368], [3.673, 4.718, -13.809], [-0.847, 4.294, -13.805], [1.745, 2.264, -12.991], [2.211, 6.748, -12.866], [-0.12, 6.75, -11.113], [-0.138, 2.249, -10.87], [0.021, 4.588, -9.27], [0.022, 8.911, -9.268], [2.257, 4.497, -7.82], [-2.242, 4.504, -7.819], [-2.25, 6.751, -6.324], [2.25, 6.751, -6.324], [0.0, 6.751, -4.631], [0.0, 2.25, -4.631], [0.0, 0.0, -2.94], [0.0, 4.501, -2.94], [2.25, 4.501, -1.47], [-2.25, 4.501, -1.47], [-2.25, 6.751, 0.0], [2.25, 6.751, 0.0], [0.0, 6.751, 1.693], [0.0, 2.25, 1.693], [0.0, 0.0, 3.384], [0.0, 4.501, 3.384], [2.25, 4.501, 4.854], [-2.25, 4.501, 4.854], [-2.25, 6.751, 6.324], [2.25, 6.751, 6.324], [-0.003, 6.735, 8.047], [-0.003, 2.235, 8.071], [4.485, 4.478, 9.746], [-0.015, 4.49, 9.745], [-2.261, 4.477, 11.533], [2.238, 4.478, 11.533], [-0.011, 6.727, 11.889], [-0.011, 2.226, 11.987], [2.223, 6.724, 13.226], [-2.243, 6.725, 13.226], [-0.011, 4.492, 13.304], [-0.01, 8.959, 13.304], [2.242, 4.476, 15.44], [-2.258, 4.476, 15.44], [-0.009, 2.225, 15.534], [-0.01, 6.726, 15.57], [4.494, 4.48, 17.708], [-0.007, 4.472, 17.708], [2.246, 6.726, 17.724], [2.238, 2.225, 17.726], [2.246, 4.48, 19.917], [-2.254, 4.473, 19.917], [-0.008, 2.227, 19.917], [-0.003, 6.728, 19.916], [4.498, 4.478, 22.123], [-0.002, 4.479, 22.122], [2.248, 6.728, 22.142], [2.245, 2.227, 22.118]]}, "structure_relaxed_in_r2scan": {"lattice_angstrom": [[4.5, 4.501, 0.0], [-4.5, 4.501, 0.0], [-1.303, -0.031, 42.064]], "species": ["Zr", "Zr", "In", "In", "Zr", "Zr", "Zr", "Zr", "Se", "Se", "Cd", "Zr", "Te", "Te", "Cd", "Cd", "Se", "Se", "Cd", "Cd", "Te", "Te", "Cd", "Cd", "Se", "Se", "Cd", "Cd", "Te", "Te", "Cd", "Cd", "Se", "Se", "Cd", "Cd", "Te", "Te", "Cd", "Cd", "Se", "Se", "Se", "Se", "Zr", "Zr", "Zr", "Zr", "In", "In", "Zr", "Zr", "Zr", "Zr", "Zr", "Zr", "In", "In", "Zr", "Zr", "Zr", "Zr", "Zr", "Zr"], "cartesian_positions_angstrom": [[1.239, 6.752, -17.764], [1.292, 2.252, -17.734], [-0.968, 4.51, -17.732], [3.532, 4.494, -17.732], [-0.95, 2.252, -15.638], [-3.218, 4.45, -15.558], [1.283, 4.554, -15.554], [-0.996, 6.751, -15.53], [3.506, 4.608, -13.779], [-0.998, 4.394, -13.777], [1.419, 2.251, -13.313], [2.433, 6.75, -12.677], [0.027, 6.752, -11.086], [0.099, 2.25, -10.785], [0.128, 4.634, -9.242], [0.128, 8.869, -9.241], [2.355, 4.497, -7.779], [-2.144, 4.505, -7.779], [-2.25, 6.751, -6.324], [2.25, 6.751, -6.324], [0.0, 6.751, -4.631], [0.0, 2.25, -4.631], [0.0, 0.0, -2.94], [0.0, 4.501, -2.94], [2.25, 4.501, -1.47], [-2.25, 4.501, -1.47], [-2.25, 6.751, 0.0], [2.25, 6.751, 0.0], [0.0, 6.751, 1.693], [0.0, 2.25, 1.693], [0.0, 0.0, 3.384], [0.0, 4.501, 3.384], [2.25, 4.501, 4.854], [-2.25, 4.501, 4.854], [-2.25, 6.751, 6.324], [2.25, 6.751, 6.324], [-0.001, 6.74, 8.003], [-0.001, 2.238, 8.056], [4.492, 4.479, 9.768], [-0.009, 4.494, 9.766], [-2.259, 4.473, 11.485], [2.242, 4.474, 11.484], [-0.01, 6.722, 11.834], [-0.009, 2.223, 12.174], [2.174, 6.722, 13.302], [-2.194, 6.722, 13.305], [-0.009, 4.533, 13.359], [-0.009, 8.913, 13.358], [2.239, 4.476, 15.468], [-2.262, 4.468, 15.468], [-0.006, 2.222, 15.436], [-0.023, 6.723, 15.591], [4.488, 4.508, 17.715], [-0.012, 4.436, 17.715], [2.279, 6.722, 17.73], [2.197, 2.222, 17.716], [2.234, 4.466, 19.918], [-2.266, 4.477, 19.918], [-0.028, 2.221, 19.937], [0.004, 6.722, 19.834], [4.482, 4.478, 22.125], [-0.02, 4.465, 22.125], [2.207, 6.721, 22.126], [2.253, 2.222, 22.127]]}}], "notes_on_the_results": {"notes": ["in cell 1 the two interfaces together are rich in the semiconductor's anions, as the search could choose among a face's endings and add atoms; a real contact with fewer to draw on could have another barrier", "at electron barriers under 0.14 eV the Fermi level is inside r²SCAN's own conduction band, whose electrons may hold the barrier up", "a negative interface energy may mean that the two crystals gain by reacting, or may come from where a free chemical potential was put in its range. The barrier is that of the arrangements found, and another search could give a different one", "the search could add or remove atoms at the chemical potentials given, as if from a reservoir, and the interface energy includes what that gained; had the two crystals been their only source, with pure elements left over or the alloy's proportions shifted, the same cells would give 0.20 J/m², or less if those elements reacted in turn", "along (001) this ordered alloy is a stack of pure planes, and the search tried only three of each face's four endings, so which parent compound's layer meets the contact, and a surplus of up to a plane, may come from that limit or from only a slight preference"]}, "run_times": ["structure search with the learned potential PET-MAD (64 atoms): 452 s on 16 vCPUs (AMD EPYC).", "r²SCAN relaxation in our DFT code (64 atoms): 84 s on 16 vCPUs (AMD EPYC).", "r²SCAN single point in our DFT code (64 atoms): 151 s on 16 vCPUs (AMD EPYC)."]}